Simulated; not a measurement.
{"formula": "Li5AlO4", "space_group": "Pbca", "property": "point defect", "of": {"defect": "Li on Al's site"}, "method": {"name": "r²SCAN supercell at one k-point, searched from several starting structures in PBEsol, corrected for its size, and set against HSE06's band edges", "program": "VASP 6.6.1, with our DFT code for the band edges and the permittivity, and pydefect 0.10.1 for the correction", "known_error": "This sort of defect wasn't checked systematically, but donors' levels deeper than 0.1 eV were 0.4 eV from measured ones on average, and anion vacancies' 0.6 eV, and localised holes were up to 0.8 eV too deep; formation energies were 0.5 eV off for Schottky and Frenkel pairs, nearly all in halides, and a like calculation of neutral oxygen vacancies was 0.8 eV off."}, "notes": ["Charges from +4 to −2 were calculated, in a supercell of 80 atoms whose images lie 8.9 Å apart. There, at one mean-value k-point, away from Γ, VASP relaxed 27 defect structures with PBEsol, and then, with r²SCAN, the best at each charge that the defect held. A relaxation stops, often at its first step in the second functional, once it is predicted to gain under 4 meV more in the first or 8 meV in the second, and that gain is counted. One that runs out of steps may have up to 50 meV left. The size correction (after Kumagai and Oba) uses a static permittivity of 6.5 to 7.0 by axis.", "The remaining notes are on the crystal's structure and ground state.", "The gap in r²SCAN is typically 20 to 30% too narrow, by our tests."], "caution": "Some of these results are doubtful; see the notes after them.", "structure": {"cell": {"a": 8.909, "b": 9.066, "c": 9.032}, "sites": [["Li", "8c", 0.0992, 0.1445, 0.1269], ["Li", "8c", 0.1026, 0.6589, 0.8816], ["Li", "8c", 0.1315, 0.621, 0.1466], ["Li", "8c", 0.1384, 0.1018, 0.3856], ["Li", "8c", 0.1669, 0.6196, 0.6058], ["Al", "8c", 0.1162, 0.123, 0.8559], ["O", "8c", 0.0005, 0.2425, 0.9632], ["O", "8c", 0.0061, 0.5104, 0.7474], ["O", "8c", 0.2321, 0.243, 0.7519], ["O", "8c", 0.2387, 0.038, 0.9855]], "relaxed_in": "r²SCAN", "starting_structure": "a calculated one from the Materials Project"}, "values": {"host_band_gap_eV": 6.63, "stable_charges": [0, -1, -2], "further_charges_may_be_stable": true, "transition_levels": [{"charges": "0/-1", "above_valence_band_eV": null, "below_conduction_band_eV": null}, {"charges": "-1/-2", "above_valence_band_eV": 3.42, "below_conduction_band_eV": 3.21, "kind": "hole localised at the defect"}], "formation_energy_with_fermi_level_at_valence_band_top_eV": {"0": null, "-1": 4.1, "-2": 7.51}, "formation_energy_with_fermi_level_in_mid_gap_eV": 0.78, "growth_for_these_energies": {"favours_the_defect": "most", "chemical_potentials_from_elements_at_0_K_eV": {"Li": -2.42, "Al": -7.45}, "in_equilibrium_with": ["O₂ gas at 1000 K and 1 bar", "solid Li₂O from the Materials Project"]}, "opposite_growth": {"chemical_potentials_from_elements_at_0_K_eV": {"Li": -0.16, "Al": -0.25}, "in_equilibrium_with": ["solid LiAlO₂ from the Materials Project", "solid Li₃Al₂ from the Materials Project"], "adds_to_formation_energy_eV": 4.93}, "unpaired_electrons": {"0": 2, "-1": 1, "-2": 0}, "capture_of_a_carrier": {"charge_before": -1, "captures": "electron", "zero_phonon_line_eV": 3.21, "relaxation_energy_eV": 1.08, "mean_phonon_energy_meV": 75, "huang_rhys_factor": 14.4, "classical_barrier_to_nonradiative_capture_eV": 1.06, "emission_peak_if_radiative_eV": 2.13, "emission_width_at_300_K_eV": 0.71}}, "ground_state": {"method": "r²SCAN", "program": "our DFT code", "energy_above_hull_meV_per_atom": 0, "magnetic_order": "none"}, "notes_on_the_results": {"notes": ["Aligned by the mean electrostatic potential, HSE06's valence-band top lies 0.83 eV below r²SCAN's, and its conduction-band bottom 0.18 eV above r²SCAN's, whose gap is 5.62 eV with the supercell's settings. Unless it is said below, a deep level stays put while those edges move, so its depth changes by that edge's shift.", "At the level (−1/−2) the hole is localised on a pair of O that were 3.00 Å apart. Its energy is taken from the orbital that it empties, in the distorted cell with that orbital filled, since r²SCAN would spread it out, and moves with the valence-band top from r²SCAN to HSE06.", "At a charge of −2, it has 4 O at 1.90 to 1.97 Å and 1 Li at 2.31 Å, where Al had 4 O at 1.77 Å and 1 Li at 2.46 Å. At a charge of 0, with two unpaired electrons and 86% of the atoms' spin on four O, it has 4 O at 1.79 to 2.00 Å, where Al had 4 O at 1.77 Å, and lies 0.3 Å off the site. At a charge of +1, with one unpaired electron and 61% of the atoms' spin on two O, it has 4 O at 1.78 to 1.92 Å and 1 Li at 2.12 Å, where Al had 4 O at 1.77 Å, and lies 0.4 Å off the site, and one O atom has moved 1.4 Å off its site, and two O have formed a bond of 1.42 Å. At a charge of −1 the defect has the localised hole. It is shared by two O, which close from 3.00 to 2.78 Å and hold 57% and 28% of its orbital.", "At a charge of −1 the defect can capture an electron from the conduction-band bottom, which frees 3.21 eV. The atoms then move, by 1.3 amu^½ Å in mass-weighted distance, and give 1.08 eV to phonons, so the emission peaks at 2.13 eV. Of that relaxation, 0.43 eV is the correction for the cell's size, mostly for the ions' polarisation beyond it. The motion and its forces are only those within the cell. By the forces that set off that motion, the phonons' mean energy is 75 meV, and so the Huang–Rhys factor is 14. That makes the band 0.67 eV wide at half its height in the cold, and 0.71 eV at 300 K. The two states' parabolas cross 1.1 eV up, which is the classical barrier to capture without light. Any error in HSE06's gap passes into these energies. Stiff modes rule the phonons' mean energy, so the Huang–Rhys factor is a lower bound. In our tests in GaN, this method's emission peaks were 0.15 to 0.9 eV too low.", "These further numbers aren't settled. A state at a charge of +2 isn't counted, since this method can't put a further, loosely held hole on the same footing as the trapped first one. If it is counted, then by r²SCAN's own states, at +4, +3, +2, +1, 0, −1 and −2, without the trapped one, (+2/+1) lies 0.04 eV above the valence-band top.", "At a charge of +1, but for the move of the valence-band top to HSE06's, holes are bound hardly more deeply than in the perfect crystal, if at all, and may lie on the host. So that charge isn't counted. At a charge of 0 the second hole comes out 2.28 eV less deep than the first, but from plain r²SCAN, which tends to spread such carriers. So that charge may well lie lower, and its energy and levels aren't settled. By this method a hole also traps itself in the perfect crystal, by 0.85 eV, so no more than the rest of its depth binds it to the defect. Whether a charge more positive than 0 is stable isn't known, since that turns on an energy that this method can't give.", "These numbers aren't settled, and are only for information. With the Fermi level at the valence-band top, the formation energy came out at 1.83 eV at a charge of +1 and 2.96 eV at 0. Counted from the valence-band top, the runs put the level (+1/0) at 1.12 eV and the level (0/−1) at 1.14 eV.", "O₂ is taken as no richer than at 1000 K and 1 bar, and all else is at 0 K. With the Fermi level less than 2.87 eV below the conduction-band bottom its energy is below zero, so it would form until it had pushed the Fermi level back.", "The size correction reaches 1.6 eV, so the energy at a charge of −2 is less sure. Each charge's spin was chosen at a k-point that splits degenerate levels, and in PBEsol unless another came close there, so a higher one may be the true one. Only the nearest neighbours are listed, so longer bonds may be left out. HSE06 often makes so wide a gap too narrow, by a few tenths of an eV or, in the widest, by over 2 eV, so levels may lie further from one edge or both than is given, and one just inside the true gap may be missed. The edges' error also passes into the formation energies of charged states, and of those with a shallow or localised carrier."]}, "run_times": {"this_property": ["Our DFT code, r²SCAN single point (80 atoms, 3×3×3 k-mesh): 9 s on 16 vCPUs (AMD EPYC).", "Our DFT code, HSE06 single point (80 atoms, 8 k-points): 1.8 min on 32 vCPUs (AMD EPYC).", "Our DFT code, r²SCAN single point with band energies (80 atoms, 36 k-points, bands at 4 k-points): 13 s on 16 vCPUs (AMD EPYC).", "Our DFT code, r²SCAN DFPT Γ-point phonons, permittivity and Born charges with their ground state (80 atoms, 3×3×3 k-mesh, further k-points of its own for the field's response): 3.8 min on 16 vCPUs (AMD EPYC).", "pydefect, finite-size charge corrections, 37 runs: 2 to 6 s each on 4 vCPUs (Intel Xeon), summing to 98 s.", "Its runs, timed or not, include those on the perfect crystal, and any on an element, but not those behind its hull of competing phases."]}}